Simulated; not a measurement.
{"formula": "CaLaPd4Ga2", "space_group": "P-6m2", "property": "optical response and colour of a metal", "method": {"name": "r²SCAN", "program": "dft", "known_error": "In our tests on 21 metals, its reflectance near 633 nm missed the measured one by 4 percentage points in the median, but by 19 to 28 in copper, TiN and AuAl₂, and in an earlier test by 38 in VN."}, "notes": ["The spectrum is that of independent particles, without local fields or spin–orbit coupling. The free electrons' damping isn't calculated, but taken as 0.1 eV. The transitions between bands are smeared by 0.1 eV, and their lifetimes, which would smooth peaks and dips, are left out.", "A reflectance is a flat surface's at normal incidence, and the colour is that of its mirror reflection in daylight. They and ε are means over polarisations. The film is free-standing and has that mean ε, and the sunlight is AM1.5G. The sphere is far smaller than the wavelength, and a value for a range is a mean over photon energy. The dip is the lowest clear local minimum from 390 to 750 nm, and its place is only rough.", "r²SCAN misplaces the f levels of La, so the transitions from or to them are unreliable.", "The lowest plasmon is taken as the first energy at which ε₁ rises through zero with an ε₂ under 2, or under 5 if that zero is sharp. The strongest peak of energy loss can lie far higher. Over 8 eV ε₁ often grazes zero, so the plasmon can be many eV wide, and another zero could have counted. Its energy hasn't been tested against measurement."], "structure": {"cell": {"a": 4.387, "c": 9.578}, "sites": [["Ca", "1a", 0, 0, 0], ["La", "1d", "1/3", "2/3", 0.5], ["Pd", "2g", 0, 0, 0.3128], ["Pd", "2h", "1/3", "2/3", 0.1803], ["Ga", "2i", "2/3", "1/3", 0.2424]], "relaxed_in": "r²SCAN", "starting_structure": "a calculated one from the Open Quantum Materials Database"}, "values": {"unscreened_plasma_energy_of_free_electrons_eV": 5.15, "least_unscreened_plasma_energy_over_polarisations_eV": 4.13, "polarisation_of_plasmon_and_onset": "across c", "lowest_plasmon_eV": 11.15, "interband_onset_eV": null, "reflectance_percent": {"450 nm": 42, "550 nm": 46, "633 nm": 60, "650 nm": 63}, "permittivity_at_633_nm": {"ε1": -5.1, "ε2": 8.2}, "dip_in_reflectance": {"wavelength_nm": 510, "reflectance_percent": 40}, "interband_ε2": {"0.5 eV": 93, "0.75 eV": 39, "1 eV": 18, "1.25 eV": 11, "1.5 eV": 8.9, "2 eV": 7.7, "3 eV": 8.6, "5 eV": 5.4}, "plasmonic_quality_−ε1/ε2_at_633_nm": 0.62, "colour_CIELAB": {"L*": 74, "a*": 9, "b*": 7, "C*": 11}, "sunlight_absorbed_by_an_opaque_piece_percent": 37, "daylight_through_a_10_nm_film_percent": 45, "width_of_hyperbolic_range_eV": 0.0, "absorption_of_a_small_sphere_in_water_um2_per_um3": {"400 to 700 nm": 27, "700 to 1350 nm": 5.8}, "mean_interband_ε2_from_800_to_2500_nm": 27}, "ground_state": {"method": "r²SCAN", "program": "dft", "energy_above_hull_meV_per_atom": 46, "magnetic_order": "none"}, "notes_on_the_results": {"notes": ["The free electrons' plasma energy is 5.15 eV (5.6 across c and 4.1 along c). The plasmon is given for light polarised across c, where the crystal conducts best. That polarisation's ε₁ first rises through zero at 7.63 eV, but with an ε₂ of 2.7 that is too damped to count as a plasmon. With such a loss a zero counts only if its width is under a fifth of its energy, and this one's width is 3.90 eV. The lowest zero that is sharp, or has little loss, is the plasmon at 11.15 eV. By axis, the lowest plasmons are: none under 8 eV (a zero at 7.63 eV is too damped) across c and 6.83 eV (a zero at 1.39 eV is too damped) along c.", "For light polarised across c, the ε₂ of the transitions between bands is already over 1 at 0.3 eV, the lowest energy that is looked at, so no onset is given. A clear window, in which it stays under 1 just above the plasmon, is looked for only where the plasmon lies under 5 eV.", "At 633 nm, by axis, ε is −6.9 + 6.0i across c and −1.4 + 13i along c. Depending on the polarisation, it reflects 65% across c and 48% along c, a contrast of 17 points.", "The absorption of a small sphere of it in water has no strong, clear peak between 0.5 and 5 eV, but rises to 75 μm² per μm³ by 5 eV. The sphere's plasmon needs ε₁ near −3.5 and a small ε₂.", "From 2.38 eV to 3.72 eV, ε₁ is negative for one polarisation and positive for another, and that is the widest of several such stretches. But to count as hyperbolic it has to be larger in size than ε₂ in both, and no such range is 0.05 eV wide. Within that stretch it comes nearest at 2.80 eV, where ε is −2.5 + 9.2i across c and 3.9 + 7.4i along c."]}, "run_times": {"this_property": ["r²SCAN single point with independent-particle optics (8 atoms, 500 k-points, 145 bands, k·p interpolation between the k-points): 95 s on 4 vCPUs (AMD EPYC)."]}}